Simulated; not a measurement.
{"formula": "YMnPdSi2", "space_group": "I-4m2", "property": "plasma frequency and Fermi velocity", "method": {"name": "r²SCAN", "program": "The DFT code and BoltzTraP2 26.3.1", "known_error": "In our tests on 28 metals, its plasma frequencies missed the measured ones by 13% in the median and were mostly too high, most of all in the magnets Fe and FeSn, at 1.7 and 2.6 times the measured."}, "notes": ["BoltzTraP2 interpolated the bands from 815 irreducible k-points. The sums over the Fermi surface are at 300 K, without spin–orbit coupling, averaged over magnetic domains. The plasma frequency is Drude's, unscreened. All electrons are taken to have one mean free path λ, which isn't calculated. Correlations that make electrons heavier are left out.", "These are the figures of the magnetic order that is given, and can change much with that order.", "The remaining notes are on the crystal's structure and ground state.", "r²SCAN can give a metal moments that are too large, or that the real one lacks, and can choose the wrong order."], "caution": "The crystal's structure or ground state is in some doubt; see the notes after the results.", "values": {"plasma_frequency_eV": 2.4, "rms_fermi_velocity_1e5_m_per_s": 3.44, "resistivity_times_mean_free_path_1e-16_ohm_m2": 31.2, "lowest_plasma_frequency_eV": 2.24, "highest_plasma_frequency_eV": 2.7, "resistivity_times_mean_free_path_along_best_axis_1e-16_ohm_m2": 24.5, "resistivity_times_mean_free_path_along_worst_axis_1e-16_ohm_m2": 36.2}, "structure": {"cell": {"a": 4.039, "c": 10.401}, "sites": [["Y", "2a", 0, 0, 0], ["Mn", "2c", 0, 0.5, 0.25], ["Pd", "2d", 0, 0.5, 0.75], ["Si", "4e", 0, 0, 0.3873]], "relaxed_in": "r²SCAN", "starting_structure": "a calculated one from the Open Quantum Materials Database"}, "ground_state": {"method": "r²SCAN", "program": "dft", "energy_above_hull_meV_per_atom": 0, "magnetic_order": "antiferromagnetic"}, "notes_on_the_results": {"notes": ["The plasma frequency is 2.24 eV in the ab plane and 2.70 along c, with a root mean square of 2.40. On their own k-mesh, these sums have 0.32 states per eV and atom at the Fermi level.", "The resistivity times λ is 36.2 × 10⁻¹⁶ Ω m² in the ab plane and 24.5 along c, with a harmonic mean of 31.2.", "The remaining notes are on the crystal's structure and ground state.", "In its magnetic order, a distortion strains the crystal by up to 0.5%, which is averaged out in the structure that is given."]}, "run_times": {"this_property": ["r²SCAN single point with band energies, 8 runs (20 atoms, 288 k-points, spin-polarised): from 63 s (bands at 55 k-points) to 3.3 min (bands at 320 k-points) on 16 vCPUs (AMD EPYC), summing to 18 min.", "BoltzTraP2, band interpolation and Boltzmann transport, 4 runs (20 atoms, 14 bands): from 5 s (55 irreducible k-points) to 9 s (815 irreducible k-points) on 4 vCPUs (AMD EPYC), summing to 25 s.", "Together these used 4.7 vCPU-hours."]}}